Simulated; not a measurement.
{"formula": "Sc3NiPd2Sn3", "space_group": "P-62m", "property": "phonon-limited electrical resistivity", "method": {"name": "An attempt at harmonic phonons and their coupling to the electrons by linear response in PBEsol, with spin–orbit coupling", "program": "dft", "known_error": "In our tests on 16 heavy metals it gave 0.6 to 1.3 times the measured resistivities, and typically 0.85 times."}, "notes": ["The second relaxation has no spin–orbit coupling.", "It's in PBEsol since we don't run r²SCAN's linear response with spin–orbit coupling."], "structure": {"cell": {"a": 7.412, "c": 3.536}, "sites": [["Sc", "3f", 0.3911, 0, 0], ["Ni", "1a", 0, 0, 0], ["Pd", "2d", "1/3", "2/3", 0.5], ["Sn", "3g", 0.7374, 0, 0.5]], "relaxed_in": "r²SCAN", "starting_structure": "a calculated one from the Open Quantum Materials Database"}, "values": {"resistivity_300K_microohm_cm": null}, "ground_state": {"method": "r²SCAN", "program": "dft", "energy_above_hull_meV_per_atom": 0, "magnetic_order": "none"}, "notes_on_the_results": {"notes": ["No value is given. In PBEsol it has an imaginary harmonic phonon, of 6.1i meV at q = (0, 0, 0.5) in the reciprocal axes of the cell that is given. The crystal may distort, or be held by its atoms' own motion, or the functional may be wrong. In that phonon, Pd has 79% of the atoms' mean square displacement and Sc 21%. That displacement is 79% along c and 21% in the plane of a and b. Of the mean square motion between Pd and its nearest neighbours (Sc and Sn), 5% is along the bonds and the rest across them. For the linear response, the crystal was first relaxed again in PBEsol, where its volume is 2.4% smaller."]}, "run_times": {"this_property": ["PBEsol single point, 2 runs (9 atoms): 10 s (63 k-points) and 31 s (686 k-points) on 4 vCPUs (Intel Xeon).", "PBEsol relaxation (9 atoms, 275 k-points, 5 steps): 23 s on 4 vCPUs (Intel Xeon).", "PBEsol+SOC DFPT electron–phonon coupling with its ground state, Boltzmann resistivity and Eliashberg equations, stopped early after an imaginary phonon (9 atoms, 128 k-points, 16-point q-mesh): 11 min on 60 vCPUs (Intel Xeon).", "Together these used 11 vCPU-hours."]}}